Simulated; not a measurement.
{"property": "hyperfine couplings of a paramagnetic defect, as ESR and ENDOR would see them", "host": "germanium", "formula": "Ge", "defect": "Ga on a site of Ge next to a vacancy of Ge", "symbol": "Ga_Ge–v_Ge", "charge": -2, "spin_S": "1/2", "method": "Every coupling is calculated by DFT, and not measured, in the plane-wave PAW program VASP 6.6.1 (a patched build), with the tensors as in Szász, Hornos, Marsman and Gali (Phys. Rev. B 88, 075202). Each is under its method's name: the screened hybrid HSE06; DD-PBE0, an unscreened hybrid with a share of 1/ε∞ = 0.065 of exact exchange (with ε∞ from HSE06 in our DFT code); the meta-GGA r²SCAN; or the GGA PBEsol. With less exact exchange a trapped carrier tends to spread further. The cell has 216 sites, on the measured lattice (at 298 K, doi:10.1107/S0021889875010965), with one mean-value k-point, a cutoff of 280 eV and the PAW files Ga_GW and Ge_GW. The starting structure and the spin came from an earlier search over sites, shapes and spins, in r²SCAN and HSE06 in our DFT code. HSE06 relaxed it at that spin, aiming at forces under 0.05 eV/Å. Each method was then made self-consistent at that one structure and spin, from HSE06's orbitals. To show the one k-point's error, which is probably smaller in the hybrids, PBEsol was also run on a 2×2×2 Monkhorst–Pack mesh. It leaves out the frozen core's polarisation at Ga and Ge. No quadrupole coupling is given for Ga and Ge, as the field gradient there depends too much on the PAW file or on spin–orbit coupling. The calculation is scalar-relativistic, with no spin–orbit coupling, and so has no g shift and no orbital term. It has no vibrations either. Nuclear spins, moments and abundances are from EasySpin's table, after Stone (IAEA INDC(NDS)-0658 and 0650).", "lab_check": "For nuclei other than transition-metal guests' own, the method passed its check against 73 measured couplings of 45 centres: HSE06's median error in a coupling's size was 7%, with 65 within 30%. DD-PBE0's was 7%, r²SCAN's 10% and PBEsol's 19%. HSE06's median error in 16 measured quadrupole couplings' sizes was 8%, and 58 of 71 centres had the point group of their source's model. Signs weren't checked, and many of the measured values were read from abstracts or from others' tables. Another 8 measured centres have no finished calculation.", "known_error": "In tests in HSE06 on a few centres, the largest coupling of the atom with the most spin changed by up to 7% in a cell twice as large (5 centres, in SiC, AlN, Si₃N₄ and HfO₂), by up to 3% with a higher cutoff and finer grids (9 centres), and by under 1% when relaxed further (10). In the first two of those tests, weaker couplings changed by up to 11% and 6%. All of those were at the Γ point. For five more centres in smaller cells of InGaZnO₄, In₂O₃ and ZnO, three of them at a mean-value point, the higher cutoff and finer grids changed none by over 4%. In narrower gaps the spin reaches further, and the errors are larger: for Se⁺ in Si, in PBEsol, 512 sites on a mesh changed the nearest Si's coupling by about 20%, and a weaker one by over a factor of two. Each PAW file was tested on a few small radicals or free ions, against all-electron X2C in PySCF in the same functional, with the coupling's operator by our own code. Each isotope below has VASP's error in a for the worst test with s-like spin, and for the worst with pure p or d spin, whose a comes from polarisation alone, where there was such a test. Those errors are percentages of the all-electron HSE06 value, and a positive one lies on the side away from zero. With p or d spin, much of r²SCAN's and PBEsol's difference from HSE06 in a is this error in the core's treatment, so b and the atoms' spins compare the functionals more fairly. The field gradients weren't tested in that way. Quadrupole couplings of B, Zn, Ga, Ge and In may be somewhat off. Searching 61 defects again, with three times the random moves, found a lower state at 7 of their 183 stable charges (4%).", "definitions": "Couplings are for H = S·A·I, with the state's whole spin S, and include the sign of the isotope's magnetic moment. The isotropic part a is the contact term. The axial part b is half of the dipolar principal value of largest size, so an axial tensor has a + 2b along its axis and a − b across it. At g = 2, 28.0 MHz splits a line by 1 mT. Vzz is the electric field gradient's principal value of largest size, and η is |Vxx − Vyy|/|Vzz|. In the methods other than HSE06, b and Vzz are from the principal values whose axes lie nearest to HSE06's. An atom's spin is the net spin, in electrons, of all the space that is nearer to it than to any other atom, so a vacancy's is shared among its neighbours. The parts by angular momentum are those within its PAW sphere, which misses much of a diffuse orbital and can take in some of a neighbour's. Places are in Å from the defect's middle. They and the axes are in the Cartesian frame of the primitive cell below. A small v is a vacancy.", "notes": ["In HSE06 16% of the net spin lies on the half of the cell's atoms that are furthest from the defect and from its main spins, so its couplings probably depend on the cell's size.", "In PBEsol on the mesh a level is partly filled, or a filled one lies above an empty one, so there the state isn't a gapped ground state at this spin.", "In PBEsol the largest coupling of the atom with the most spin differs between the one k-point and the mesh by 24% of the larger, so the other methods' values may be rough too."], "structure_in_HSE06": {"in_words": "One Ga lies on a 4-fold site of Ge, with 3 Ge at 2.43 Å. A 4-fold site of Ge is empty, 2.54 Å from the Ga.", "atoms_as_element_x_y_z_spin": ["Ga 0.73 0.73 0.73 0.00", "Ge -1.86 -1.86 0.44 0.01", "Ge -1.87 0.47 -1.93 0.17", "Ge 0.47 -1.87 -1.93 0.17", "Ge 2.07 2.07 -0.80 0.00", "Ge -0.81 2.06 2.07 0.01", "Ge 2.05 -0.81 2.07 0.01"]}, "spin_on_all_atoms_by_element": {"HSE06": {"Ga": 0.0, "Ge": 1.0}, "DD-PBE0": {"Ga": 0.0, "Ge": 1.0}, "r²SCAN": {"Ga": 0.0, "Ge": 1.0}, "PBEsol": {"Ga": 0.01, "Ge": 0.99}, "PBEsol on the mesh": {"Ga": 0.01, "Ge": 0.99}}, "isotopes": {"⁶⁹Ga": {"I": "3/2", "γ/2π_MHz/T": 10.248, "Q_barn": 0.171, "natural_abundance_percent": 60.108, "tests_on_radicals": {"with s-like spin": {"all_electron_a_in_HSE06_MHz": 1783, "VASP's_error_percent": {"HSE06": 1, "r²SCAN": -4, "PBEsol": 1}}, "with pure p spin": {"all_electron_a_in_HSE06_MHz": -310, "VASP's_error_percent": {"HSE06": 6, "r²SCAN": 39, "PBEsol": 2}}, "VASP's_error_in_b_in_HSE06_percent": 3}}, "⁷³Ge": {"I": "9/2", "γ/2π_MHz/T": -1.49, "Q_barn": -0.19, "natural_abundance_percent": 7.73, "tests_on_radicals": {"with s-like spin": {"all_electron_a_in_HSE06_MHz": -209, "VASP's_error_percent": {"HSE06": 1, "r²SCAN": -2, "PBEsol": 1}}, "with pure p spin": {"all_electron_a_in_HSE06_MHz": -60.2, "VASP's_error_percent": {"HSE06": -3, "r²SCAN": -14, "PBEsol": 0}}, "VASP's_error_in_b_in_HSE06_percent": 1}}}, "about_the_shells": "No symmetry was imposed on the runs. The approximate point group has those of the crystal's operations that keep the nearby atoms within 0.07 Å (0.2 Å in a flexible network, if its bonds match), and the main spins and their couplings within 15%, in HSE06 or on a mesh if one was run. Spins and tensors are averaged over it, since the supercell and its k-point often have less symmetry than the defect. Where they split like nuclei by more than that, the group found is too low. A shell is the nuclei of one element that lie about as far from the defect's middle and whose principal values match within about 5% of the largest, by symmetry or by chance. Its values are their mean, and its place, neighbours and axis are those of one of them. Only the defect's own atoms, those with the most spin and the most strongly coupled are given, and none that lies nearly as close to the defect's image in the next cell. The values are for one frozen structure, whose spin can be gathered on fewer atoms than ESR finds. A real centre that hops or tunnels between like distortions shows their average, and one on another of the host's sites may differ.", "approximate_point_group": "Cs", "shells": [{"nucleus": "⁶⁹Ga", "count": 1, "role": "the defect's own", "place_Å": "0.73 0.73 0.73", "from_the_nearest_atom_with_the_most_spin_Å": 3.73, "neighbours": "3 Ge at 2.43 Å", "spin_on_each_atom": {"HSE06": -0.001, "DD-PBE0": 0.003, "r²SCAN": 0.001, "PBEsol": 0.006, "PBEsol on the mesh": 0.006}, "spin_in_its_sphere_in_HSE06": {"s": -0.001, "d": 0.002}, "isotropic_a_MHz": {"HSE06": -14.0, "DD-PBE0": -10.5, "r²SCAN": -11.7, "PBEsol": -6.9, "PBEsol on the mesh": -5.86}, "axial_b_MHz": {"HSE06": 2.21, "DD-PBE0": 2.53, "r²SCAN": 2.42, "PBEsol": 2.66, "PBEsol on the mesh": 0.89}, "principal_values_in_HSE06_MHz": [-18.4, -14.0, -9.59]}, {"nucleus": "⁷³Ge", "count": 2, "role": "the one with the most spin in HSE06", "place_Å": "-1.87 0.47 -1.93", "neighbours": "3 Ge at 2.49 to 2.52 Å", "spin_on_each_atom": {"HSE06": 0.172, "DD-PBE0": 0.135, "r²SCAN": 0.153, "PBEsol": 0.114, "PBEsol on the mesh": 0.091}, "spin_in_its_sphere_in_HSE06": {"s": 0.044, "p": 0.069}, "isotropic_a_MHz": {"HSE06": -163, "DD-PBE0": -126, "r²SCAN": -143, "PBEsol": -108, "PBEsol on the mesh": -82.2}, "axial_b_MHz": {"HSE06": -7.22, "DD-PBE0": -5.43, "r²SCAN": -6.53, "PBEsol": -4.42}, "principal_values_in_HSE06_MHz": [-177, -156, -155], "axis_of_b_in_HSE06": "0.60 -0.57 0.55"}, {"nucleus": "⁷³Ge", "count": 2, "caution": "Some of these results are doubtful; see the notes after them.", "place_Å": "-3.48 2.01 -0.77", "from_the_nearest_atom_with_the_most_spin_Å": 2.52, "neighbours": "4 Ge at 2.45 to 2.52 Å", "spin_on_each_atom": {"HSE06": 0.064, "DD-PBE0": 0.054, "r²SCAN": 0.059, "PBEsol": 0.048, "PBEsol on the mesh": 0.033}, "spin_in_its_sphere_in_HSE06": {"s": 0.006, "p": 0.031, "d": 0.002}, "isotropic_a_MHz": {"HSE06": -19.7, "DD-PBE0": -16.0, "r²SCAN": -19.6, "PBEsol": -14.8, "PBEsol on the mesh": -9.82}, "axial_b_MHz": {"HSE06": -3.44, "DD-PBE0": -2.88, "r²SCAN": -3.24, "PBEsol": -2.53, "PBEsol on the mesh": -1.59}, "principal_values_in_HSE06_MHz": [-26.6, -16.6, -16.0], "axis_of_b_in_HSE06": "0.63 -0.62 -0.46", "notes_on_the_results": {"caution": ["Between the one k-point and the mesh, PBEsol differs by over a third in this shell's largest hyperfine coupling, so every method is rough there."]}}, {"nucleus": "⁷³Ge", "count": 2, "place_Å": "-4.94 3.47 -2.14", "from_the_nearest_atom_with_the_most_spin_Å": 4.3, "neighbours": "4 Ge at 2.45 to 2.47 Å", "spin_on_each_atom": {"HSE06": 0.034, "DD-PBE0": 0.031, "r²SCAN": 0.033, "PBEsol": 0.028, "PBEsol on the mesh": 0.02}, "spin_in_its_sphere_in_HSE06": {"s": 0.002, "p": 0.019, "d": 0.001}, "isotropic_a_MHz": {"HSE06": -7.05, "DD-PBE0": -5.53, "r²SCAN": -7.67, "PBEsol": -5.24, "PBEsol on the mesh": -3.77}, "axial_b_MHz": {"HSE06": -2.11, "DD-PBE0": -1.88, "r²SCAN": -2.07, "PBEsol": -1.7, "PBEsol on the mesh": -1.11}, "principal_values_in_HSE06_MHz": [-11.3, -5.06, -4.81], "axis_of_b_in_HSE06": "0.64 -0.62 0.45"}, {"nucleus": "⁷³Ge", "count": 2, "place_Å": "-4.93 0.67 -4.93", "from_the_nearest_atom_with_the_most_spin_Å": 4.29, "neighbours": "4 Ge at 2.45 to 2.48 Å", "spin_on_each_atom": {"HSE06": 0.02, "DD-PBE0": 0.019, "r²SCAN": 0.019, "PBEsol": 0.018, "PBEsol on the mesh": 0.013}, "spin_in_its_sphere_in_HSE06": {"s": 0.001, "p": 0.011}, "isotropic_a_MHz": {"HSE06": -4.41, "DD-PBE0": -3.77, "r²SCAN": -4.76, "PBEsol": -3.72, "PBEsol on the mesh": -2.97}, "axial_b_MHz": {"HSE06": -1.25, "DD-PBE0": -1.17, "r²SCAN": -1.25, "PBEsol": -1.08, "PBEsol on the mesh": -0.77}, "principal_values_in_HSE06_MHz": [-6.92, -3.2, -3.1], "axis_of_b_in_HSE06": "0.67 -0.56 0.50"}, {"nucleus": "⁷³Ge", "count": 2, "place_Å": "-2.14 3.49 -4.96", "from_the_nearest_atom_with_the_most_spin_Å": 4.29, "neighbours": "4 Ge at 2.45 Å", "spin_on_each_atom": {"HSE06": 0.018, "DD-PBE0": 0.017, "r²SCAN": 0.018, "PBEsol": 0.016, "PBEsol on the mesh": 0.015}, "spin_in_its_sphere_in_HSE06": {"s": 0.001, "p": 0.01}, "isotropic_a_MHz": {"HSE06": -4.04, "DD-PBE0": -3.7, "r²SCAN": -4.42, "PBEsol": -3.7, "PBEsol on the mesh": -2.73}, "axial_b_MHz": {"HSE06": -1.14, "DD-PBE0": -1.07, "r²SCAN": -1.14, "PBEsol": -0.99, "PBEsol on the mesh": -0.89}, "principal_values_in_HSE06_MHz": [-6.31, -2.94, -2.87], "axis_of_b_in_HSE06": "0.64 -0.59 0.49"}, {"nucleus": "⁷³Ge", "count": 2, "place_Å": "-0.81 -3.50 2.03", "from_the_nearest_atom_with_the_most_spin_Å": 4.47, "neighbours": "4 Ge at 2.45 to 2.51 Å", "spin_on_each_atom": {"HSE06": 0.012, "DD-PBE0": 0.012, "r²SCAN": 0.013, "PBEsol": 0.012, "PBEsol on the mesh": 0.019}, "spin_in_its_sphere_in_HSE06": {"s": 0.001, "p": 0.007}, "isotropic_a_MHz": {"HSE06": -4.62, "DD-PBE0": -3.89, "r²SCAN": -5.35, "PBEsol": -3.71, "PBEsol on the mesh": -5.05}, "axial_b_MHz": {"HSE06": -0.78, "DD-PBE0": -0.76, "r²SCAN": -0.83, "PBEsol": -0.72, "PBEsol on the mesh": -0.96}, "principal_values_in_HSE06_MHz": [-6.18, -3.87, -3.82], "axis_of_b_in_HSE06": "0.69 -0.59 0.41"}], "agreement_between_methods": {"about": "Each is against HSE06. The overlap is 1 − Σ|s − s′|/Σ(|s| + |s′|) over all atoms, and is 1 where their spins are the same. The counts and the mean are over the shells above that have a principal value of 5 MHz or more in HSE06, and the mean is of the changes' sizes, in the principal value whose axis lies nearest to that of HSE06's largest.", "DD-PBE0": {"overlap_of_the_atoms'_spins": 0.89, "shells_with_the_same_sign_of_a": "7 of 7", "same_strongest_shell": true, "mean_change_in_the_largest_principal_value_percent": 16}, "r²SCAN": {"overlap_of_the_atoms'_spins": 0.93, "shells_with_the_same_sign_of_a": "7 of 7", "same_strongest_shell": true, "mean_change_in_the_largest_principal_value_percent": 8}, "PBEsol": {"overlap_of_the_atoms'_spins": 0.82, "shells_with_the_same_sign_of_a": "7 of 7", "same_strongest_shell": true, "mean_change_in_the_largest_principal_value_percent": 24}}, "host_crystal": {"space_group": "Fd-3m", "primitive_cell_Å": ["0.0000 2.8289 -2.8289", "-2.8285 -2.8288 0.0000", "0.0000 2.8289 2.8289"], "supercell_matrix": [[3, 6, 3], [3, 0, 3], [3, 0, -3]], "nearest_image_Å": 17}, "run_times": ["a rough start in PBEsol or PBEsol+U, an HSE06 relaxation, and the couplings in HSE06 and then in the three other methods, and in PBEsol on a mesh, in VASP (215 atoms): 8,414 s on 32 vCPUs (AMD EPYC)."]}